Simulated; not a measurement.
{"formula": "Rb6RuF12", "space_group": "R-3", "property": "band gap", "method": {"name": "HSE06, without phonons or spin–orbit coupling", "program": "dft", "known_error": "In our one test on a magnet of a 4d or 5d metal HSE06's gap was about 2 eV wider than the measured one, and in 44 magnetic insulators of 3d metals it missed by 0.7 eV on average."}, "notes": ["The least direct gap is taken within one spin.", "Coordinates of k are in the reciprocal axes of the conventional cell.", "The remaining notes are on the crystal's structure and ground state.", "r²SCAN can choose the wrong magnetic order, or give one to a crystal that really has none."], "caution": "The crystal's structure or ground state is in some doubt; see the notes after the results.", "values": {"band_gap_eV": 0.11, "gap_type": "indirect, but nearly direct", "valence_top_at": "zone-boundary point k = (0.5, 0.5, 0)", "conduction_bottom_at": "Γ", "least_direct_gap_eV": 0.12, "least_direct_gap_at": "zone-boundary point k = (0, 1, 0.5)"}, "structure": {"cell": {"a": 12.033, "c": 11.03}, "sites": [["Rb", "18f", 0.0272, 0.2352, 0.6441], ["Ru", "3a", 0, 0, 0], ["F", "18f", 0.0208, 0.2266, 0.3962], ["F", "18f", 0.0204, 0.1366, 0.9031]], "relaxed_in": "r²SCAN", "starting_structure": "a calculated one from the Alexandria database"}, "ground_state": {"method": "r²SCAN", "program": "dft", "energy_above_hull_meV_per_atom": 70, "band_gap_eV": 0.07, "magnetic_order": "ferromagnetic", "kind_of_order_is_decided_in_this_method": false}, "notes_on_the_results": {"notes": ["Both edges belong to the minority spin.", "The remaining notes are on the crystal's structure and ground state.", "The magnetic order is undecided, since the lowest states are too close to rank with confidence.", "The Ru ions lie on a symmetry axis and, by a rough count from the net moment, may have their d level partly filled. Uniform strains that split it led to no clearly lower state, but no run started from a Jahn–Teller distortion that alternates from ion to ion. So r²SCAN could have missed a gap that needs such a distortion, or an order of the orbitals or charges.", "The ground state leaves out spin–orbit coupling, which is strong on Ru, and can change or remove the moments, and with them the order and any gap."]}, "run_times": {"this_property": ["HSE06 single point with band energies, 2 runs (19 atoms, 3×3×3 k-mesh, spin-polarised): 1.8 min (bands at 3 k-points) and 2.9 min (bands at 4 k-points) on 16 vCPUs (Intel Xeon).", "HSE06 single point with band energies (19 atoms, 3×3×3 k-mesh, bands at 4 k-points, spin-polarised): 93 s on 32 vCPUs (Intel Xeon).", "PBEsol+U single point, 6 runs (19 atoms, 2×2×2 k-mesh, spin-polarised): 13 to 32 s each on 4 vCPUs (Intel Xeon), summing to 2.6 min.", "PBEsol+U search for the lowest filling of the orbitals (19 atoms, 2×2×2 k-mesh, spin-polarised, light settings): 3.4 min on 4 vCPUs (Intel Xeon).", "Together these used 2.5 vCPU-hours."]}}